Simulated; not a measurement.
{"formula": "ErBi", "space_group": "Fm-3m", "property": "Bader charges", "method": {"name": "r²SCAN+rVV10, with Bader's analysis of the density", "program": "our DFT code", "known_error": "In our tests on ten compounds of lanthanides with 4f in the core, our DFT code's charge on the lanthanide was 0.03 to 0.08 e higher than VASP's, and no other element's differed by more."}, "notes": ["A Bader charge is not an oxidation state: in a salt it's usually smaller, and in an alloy it also counts how the atoms share the space.", "Our own script averages the atoms' charges, and gives any maximum of the density on a bond between two like atoms of a non-metal or metalloid to those atoms.", "Electrons between the atoms, as in an electride, count as an atom's unless the density has a maximum there.", "The values leave out spin–orbit coupling.", "The remaining notes are on the crystal's structure and ground state.", "Er is calculated as trivalent, with its 4f electrons held in the core, so their moment and levels are left out. Its PAW file is pslibrary's, regenerated with an added f projector that was set by agreement with VASP.", "The ground state's values with spin–orbit coupling are our DFT code's without it, plus the changes that VASP finds in r²SCAN, since our DFT code can't add it with our PAW files that hold 4f electrons in the core."], "values": {"mean_charges_e": {"Er": 1.63, "Bi": -1.63}, "mean_basin_volumes_Å3": {"Er": 17.9, "Bi": 42.2}}, "structure": {"cell": {"a": 6.218}, "sites": [["Er", "4a", 0, 0, 0], ["Bi", "4b", 0.5, 0.5, 0.5]], "relaxed_in": "r²SCAN+rVV10", "starting_structure": "a measured one from the Crystallography Open Database"}, "ground_state": {"method": "r²SCAN+rVV10", "program": "our DFT code", "energy_above_hull_meV_per_atom": 0, "magnetic_order_without_4f_moments": "none"}, "run_times": {"this_property": ["Our DFT code, r²SCAN+rVV10 single point with Bader charges (2 atoms, 15×15×15 k-mesh): 7 s on 4 vCPUs (AMD EPYC)."]}}